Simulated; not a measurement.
{"formula": "MgF2", "space_group": "P4_2/mnm", "property": "an insulator's quasiparticle gap, as photoemission measures it", "method": {"name": "a repeat of G₀W₀, starting from the crystal as relaxed in r²SCAN", "program": "VASP 6.6.1", "settings": {"start": "r²SCAN"}, "as_run": ["G₀W₀ was repeated only on a coarser k-mesh and with the smaller bases, with no estimate of the repeat's own error. The corrections for finer meshes and for the largest basis are our DFT code's in both results, and are unchecked."], "by_quantity": ["band gap, least direct gap: G₀W₀ from r²SCAN"], "the_first_calculation_in_general": "One step of many-body perturbation theory corrects a starting functional's band edges for screened exchange and correlation. Excitons, phonons and spin–orbit coupling, which usually lower absorption edges, are left out. Started from r²SCAN it averaged 0.1 eV above 24 simple solids' measured gaps, and started from HSE06 0.3, scattering by 0.2. From r²SCAN, shallow filled d levels left gaps too narrow, by 1.4 eV in CuCl and 0.5 in ZnO, probably partly because our basis is incomplete. Our DFT code calculates the quasiparticle levels. Our own scripts extrapolate them in plane waves and k-points, interpolate the corrections onto the crystal's denser bands, and for heavy atoms may estimate spin–orbit coupling from its effect in r²SCAN."}, "notes": ["VASP repeated G₀W₀ from r²SCAN on the ground state's structure, with its own PAW files, on 64 k-points. VASP also repeated the runs that extrapolate the basis, up to a cutoff of 260 eV in the screening, on a coarse mesh. The corrections for finer meshes and higher cutoffs are our DFT code's."], "caution": "Some of these results are doubtful; see the notes after them.", "structure": {"cell": {"a": 4.622, "c": 3.047}, "sites": [["Mg", "2a", 0, 0, 0], ["F", "4f", 0.3029, 0.3029, 0]], "relaxed_in": "r²SCAN", "starting_structure": "a measured one from the Crystallography Open Database"}, "values": {"band_gap_by_G₀W₀_from_r²SCAN_in_eV": 12.49, "least_direct_gap_by_G₀W₀_from_r²SCAN_in_eV": 12.49, "excess_of_the_least_direct_gap_over_the_band_gap_by_G₀W₀_from_r²SCAN_in_eV": 0}, "notes_on_the_results": {"notes": ["Band gap by G₀W₀: 12.49 eV with VASP's runs in place of those of our DFT code, against 12.57 from our DFT code alone.", "G₀W₀ was repeated only on a coarser k-mesh and with the smaller bases, with no estimate of the repeat's own error. The corrections for finer meshes and for the largest basis are our DFT code's in both results, and are unchecked."]}, "run_times": {"this_calculation": ["VASP, G₀W₀@r²SCAN quasiparticle energies with their ground state, 4 runs (6 atoms): from 37 s (12 k-points, 176 bands, 100 eV screening cutoff) to 4.2 min (64 k-points, 176 bands, 100 eV screening cutoff) on 16 vCPUs, summing to 7.5 min."]}}